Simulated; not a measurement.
{"formula": "C10H12Cl2CuN4O2", "space_group": "P-1", "property": "vacancy", "of": {"defect": "Cl vacancy", "site": ["Cl", "2i", 0.4528, 0.0521, 0.3006], "charge": 0}, "method": {"name": "r²SCAN+rVV10 supercell, relaxed in a fixed cell", "program": "dft", "known_error": "In 25 pure metals the vacancy's energy was 0.3 eV from the measured one on average and up to 1.1 eV off, and five vacancies other than O's in compounds with a gap were 0.2 to 1.1 eV too low; no alloy or metallic compound was checked, and of magnetic compounds only two oxides, whose O vacancies were 0.3 and 0.9 eV too high."}, "notes": ["It is in an antiferromagnetic supercell of 124 atoms that repeats every 9.4 Å.", "In the compound the chemical potential of Cl is at most its element's, and wherever it is lower, the vacancy costs less by as much.", "Only the neutral defect was calculated, though in a crystal with a gap a charged one may cost less.", "An element's sites are numbered in the order in which the structure lists them.", "The remaining notes are on the crystal's structure and ground state.", "r²SCAN binds monovalent Cu in oxides too weakly against divalent Cu and the metal, by about 0.1 eV for each Cu atom in our test against measurement. So it makes Cu₂O unstable against CuO and Cu, though the real one is stable. r²SCAN binds monovalent Cu in halides too weakly against divalent Cu and the metal, by 0.3 to 0.5 eV for each Cu atom in our tests against measurement. So it makes the real CuCl, CuBr and CuI unstable, and halides with less Cu too stable.", "Without a U, the gap in r²SCAN+rVV10 of a compound with moments on an open d shell can be several times too narrow.", "r²SCAN+rVV10 can choose the wrong magnetic order, or give one to a crystal that really has none."], "caution": "Some of these results are doubtful; see the notes after them.", "values": {"formation_energy_with_its_atom_put_in_its_element_eV": 1.75, "the_same_with_no_atom_moved_eV": 2.32, "element_as": "Cl₂ molecules", "change_of_net_moment_muB": 1.0}, "structure": {"cell": {"a": 7.881, "b": 8.044, "c": 11.317, "alpha": 73.57, "beta": 74.69, "gamma": 72.18}, "sites": [["Cu", "2i", 0.171, 0.2886, 0.2651], ["C", "2i", 0.0847, 0.1605, 0.697], ["C", "2i", 0.1353, 0.2335, 0.7762], ["C", "2i", 0.2011, 0.3496, 0.5227], ["C", "2i", 0.2219, 0.3716, 0.7231], ["C", "2i", 0.2592, 0.4301, 0.5938], ["C", "2i", 0.2606, 0.5554, 0.0301], ["C", "2i", 0.3116, 0.5881, 0.2127], ["C", "2i", 0.3173, 0.7093, 0.9626], ["C", "2i", 0.3717, 0.7419, 0.1519], ["C", "2i", 0.3745, 0.8031, 0.0238], ["O", "2i", 0.0198, 0.1445, 0.3908], ["O", "2i", 0.3401, 0.8032, 0.5664], ["N", "2i", 0.1152, 0.219, 0.5729], ["N", "2i", 0.221, 0.4057, 0.3905], ["N", "2i", 0.2584, 0.495, 0.1526], ["N", "2i", 0.2978, 0.5323, 0.3414], ["H", "2i", 0.0395, 0.1538, 0.4724], ["H", "2i", 0.0162, 0.0529, 0.7341], ["H", "2i", 0.1134, 0.8282, 0.6042], ["H", "2i", 0.1064, 0.1837, 0.8771], ["H", "2i", 0.213, 0.4786, -0.0129], ["H", "2i", 0.2612, 0.4336, 0.7818], ["H", "2i", 0.3275, 0.5363, 0.5497], ["H", "2i", 0.3154, 0.7549, 0.8633], ["H", "2i", 0.366, 0.8743, 0.4809], ["H", "2i", 0.3964, 0.8489, 0.6139], ["H", "2i", 0.4084, 0.8129, 0.2061], ["H", "2i", 0.4191, 0.9225, -0.0283], ["Cl", "2i", 0.0938, 0.2157, 0.1105], ["Cl", "2i", 0.4528, 0.0521, 0.3006]], "relaxed_in": "r²SCAN+rVV10", "starting_structure": "a measured one from the Crystallography Open Database"}, "ground_state": {"method": "r²SCAN+rVV10", "program": "dft", "energy_above_hull_meV_per_atom": 263, "magnetic_order": "antiferromagnetic", "kind_of_order_is_decided_in_this_method": false}, "notes_on_the_results": {"notes": ["Those differ slightly, which adds to the error of any difference between the runs, and can by itself fail a check.", "Of the sites that DFT relaxed, the cheapest is Cl2.", "Relaxing moves the nearest atoms: 2 H by 0.22 to 0.82 Å outwards; 1 Cu by 0.22 Å outwards. The distances that shorten by 0.4 Å or more, to under 3.6 Å, are 1 H–N from 3.27 to 2.15 Å, 1 H–N from 3.08 to 2.48 Å, 1 H–O from 3.13 to 2.40 Å, 1 O–O from 3.63 to 3.21 Å, 1 H–O from 3.23 to 2.50 Å, 1 C–O from 4.30 to 3.57 Å and 14 more, which may include new bonds.", "The crystal's gap in r²SCAN+rVV10 is 1.25 eV, and the vacancy leaves 1.0 electrons in levels about 0.1 eV under the conduction band. Further filled levels lie up to about 0.3 eV above the valence band. In so small a cell, the vacancy's energy can lie 0.5 eV from a lone one's.", "A learned potential (PET-OMat) gave DFT its first guesses. It also pushed the atoms around this vacancy to look for other minima, and the lowest that it reached in that way led DFT to the form that counts. Such a search can miss a still lower one. Also relaxed: Cl1, 0.08 eV higher (its largest move is Cu's 0.99 Å and its highest filled level lies about 1.2 eV above the valence band); Cl2 from its first guess, 0.12 eV higher (its largest move is H's 0.80 Å and its highest filled level lies about 1.2 eV above the valence band).", "The remaining notes are on the crystal's structure and ground state.", "Its volume ends 6% smaller than in the measured structure from which it began. The calculation leaves out thermal and zero-point expansion.", "The magnetic order is undecided, since the lowest states are too close to rank with confidence."]}, "run_times": {"this_property": ["The learned potential PET-OMat, relaxations of a supercell with a vacancy (123 atoms, 2 defect positions): 8.0 min on 16 vCPUs (Intel Xeon).", "r²SCAN+rVV10 relaxation in a fixed cell, 6 runs (8 k-points, spin-polarised): from 74 s (124 atoms, 11 steps) to 2.4 min (123 atoms, 15 steps) on 16 vCPUs (AMD EPYC), summing to 12 min.", "r²SCAN+rVV10 single point, 2 runs (123 atoms, 8 k-points, spin-polarised): 2.3 to 3.8 min each on 16 vCPUs.", "r²SCAN+rVV10 single point, 17 runs (spin-polarised): from 29 s to 98 s (both of those: 123 atoms, 8 k-points) on 16 vCPUs, summing to 14 min.", "r²SCAN+rVV10 relaxation in a fixed cell (123 atoms, 8 k-points, spin-polarised, 21 steps): 49 min on 16 vCPUs (Intel Xeon).", "Together these used 24 vCPU-hours.", "Its runs, timed or not, include those on the perfect crystal, but not any shared ones behind its element's energy."]}}